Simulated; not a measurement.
{"series": "Core levels after adsorption of the methylchlorosilanes on hydroxylated monoclinic ZrO₂(-111), with 4.5 bridging OH per nm²", "what_changes": "the number of Cl", "about": "These values are gathered from the members' own records, and the series may have further members that aren't given here. A pair of members is compared in the methods that have both. The methods disagree on it if two put it in opposite orders, each by more than any stated margin, and it's otherwise too close to tell if one is within that margin. Signs are counted likewise. A percentage is null where the mean size is within the margin. Agreement between methods doesn't show that they're right.", "quantities": [{"quantity": "Si 2p3/2 binding energy from the clean face's vacuum level, in eV", "methods_and_checks": ["Plane-wave PAW DFT in VASP 6.6.1, as the difference of total energies with and without a core hole, corrected on a surface for the hole's periodic images. Each functional takes the same structure, which r²SCAN+rVV10 in our DFT code relaxed, mostly from a learned potential's proposal. Each element's binding energies are tied to one measured line, so the functionals' agreement on their size shows little, and it's their changes between members that test them. The runs have a frozen core, and on our test molecules r²SCAN's 2p shifts of Al, Si, P and S were on average 6 to 7% larger than all-electron PySCF's, by up to 0.6 eV, and some metals' were off by as large a share or more. A small shift whose initial- and final-state parts nearly cancel can be off by a larger one. A member with unlike atoms of an element gives the sort that its note names. Unless the quantity names an element, that atom can be of another element from one member to the next, as the one that binds comes first. Outside metals each face has its own zero, its vacuum level, so a change of binding energy between faces includes that of their potentials, and spectra wouldn't show it as it stands. Members can differ in their site and coverage, and their own records have the known errors."], "members": [{"member": "SiMe3Cl", "note": "2p3/2 of Si in SiMe3Cl, bonded to 3 C and Cl; its sort is unchecked against measurements", "r²SCAN": 106.43, "HSE06": 106.49, "PBEsol": 106.35}, {"member": "SiCl4", "note": "2p3/2 of Si in SiCl4, bonded to 4 Cl, and to 2 O of the surface; its own record has a doubt; its sort is unchecked against measurements", "r²SCAN": 107.76, "HSE06": 107.88, "PBEsol": 107.53}], "agreement": {"margin": 0.1, "all methods": {"on_each_member's_sign": {"agree": 2, "disagree": 0}, "on_each_pair's_order": {"agree": 1, "disagree": 0}}, "HSE06 against r²SCAN": {"on_each_member's_sign": {"agree": 2, "disagree": 0}, "on_each_pair's_order": {"agree": 1, "disagree": 0}, "mean_difference": 0.09, "mean_absolute_difference_as_percent_of_the_mean_size": 0.1, "mean_absolute_difference_in_changes_between_members_as_percent_of_their_mean_size": 4.5}, "PBEsol against r²SCAN": {"on_each_member's_sign": {"agree": 2, "disagree": 0}, "on_each_pair's_order": {"agree": 1, "disagree": 0}, "mean_difference": -0.155, "mean_absolute_difference_as_percent_of_the_mean_size": 0.1, "mean_absolute_difference_in_changes_between_members_as_percent_of_their_mean_size": 11.3}}}, {"quantity": "shift of the named atom's line from the free molecule's, in eV", "methods_and_checks": ["Plane-wave PAW DFT in VASP 6.6.1, as the difference of total energies with and without a core hole, corrected on a surface for the hole's periodic images. Each functional takes the same structure, which r²SCAN+rVV10 in our DFT code relaxed, mostly from a learned potential's proposal. Each element's binding energies are tied to one measured line, so the functionals' agreement on their size shows little, and it's their changes between members that test them. The runs have a frozen core, and on our test molecules r²SCAN's 2p shifts of Al, Si, P and S were on average 6 to 7% larger than all-electron PySCF's, by up to 0.6 eV, and some metals' were off by as large a share or more. A small shift whose initial- and final-state parts nearly cancel can be off by a larger one. A member with unlike atoms of an element gives the sort that its note names. Unless the quantity names an element, that atom can be of another element from one member to the next, as the one that binds comes first. Outside metals each face has its own zero, its vacuum level, so a change of binding energy between faces includes that of their potentials, and spectra wouldn't show it as it stands. Members can differ in their site and coverage, and their own records have the known errors."], "members": [{"member": "SiMe3Cl", "note": "2p3/2 of Si in SiMe3Cl, bonded to 3 C and Cl; counted from free SiMe3Cl's Si bonded to 3 C and Cl; its sort is unchecked against measurements", "r²SCAN": -0.48, "HSE06": -0.46, "PBEsol": -0.54}, {"member": "SiCl4", "note": "2p3/2 of Si in SiCl4, bonded to 4 Cl, and to 2 O of the surface; counted from free SiCl4's Si bonded to 4 Cl; its own record has a doubt; its sort is unchecked against measurements", "r²SCAN": -2.44, "HSE06": -2.39, "PBEsol": -2.45}], "agreement": {"margin": 0.1, "all methods": {"on_each_member's_sign": {"agree": 2, "disagree": 0}, "on_each_pair's_order": {"agree": 1, "disagree": 0}}, "HSE06 against r²SCAN": {"on_each_member's_sign": {"agree": 2, "disagree": 0}, "on_each_pair's_order": {"agree": 1, "disagree": 0}, "mean_difference": 0.035, "mean_absolute_difference_as_percent_of_the_mean_size": 2.4, "mean_absolute_difference_in_changes_between_members_as_percent_of_their_mean_size": 1.5}, "PBEsol against r²SCAN": {"on_each_member's_sign": {"agree": 2, "disagree": 0}, "on_each_pair's_order": {"agree": 1, "disagree": 0}, "mean_difference": -0.035, "mean_absolute_difference_as_percent_of_the_mean_size": 2.4, "mean_absolute_difference_in_changes_between_members_as_percent_of_their_mean_size": 2.6}}}, {"quantity": "Cl 2p3/2 binding energy from the clean face's vacuum level, in eV", "methods_and_checks": ["Plane-wave PAW DFT in VASP 6.6.1, as the difference of total energies with and without a core hole, corrected on a surface for the hole's periodic images. Each functional takes the same structure, which r²SCAN+rVV10 in our DFT code relaxed, mostly from a learned potential's proposal. Each element's binding energies are tied to one measured line, so the functionals' agreement on their size shows little, and it's their changes between members that test them. The runs have a frozen core, and on our test molecules r²SCAN's 2p shifts of Al, Si, P and S were on average 6 to 7% larger than all-electron PySCF's, by up to 0.6 eV, and some metals' were off by as large a share or more. A small shift whose initial- and final-state parts nearly cancel can be off by a larger one. A member with unlike atoms of an element gives the sort that its note names. Unless the quantity names an element, that atom can be of another element from one member to the next, as the one that binds comes first. Outside metals each face has its own zero, its vacuum level, so a change of binding energy between faces includes that of their potentials, and spectra wouldn't show it as it stands. Members can differ in their site and coverage, and their own records have the known errors."], "members": [{"member": "SiMe3Cl", "note": "2p3/2 of Cl in SiMe3Cl, bonded to Si, and to Zr of the surface; its sort is unchecked against measurements", "r²SCAN": 204.79, "HSE06": 204.78, "PBEsol": 204.73}, {"member": "SiCl4", "note": "2p3/2 of Cl in SiCl4, bonded to Si, and to Zr of the surface; its own record has a doubt; its sort is unchecked against measurements", "r²SCAN": 203.27, "HSE06": 203.28, "PBEsol": 203.31}], "agreement": {"margin": 0.1, "all methods": {"on_each_member's_sign": {"agree": 2, "disagree": 0}, "on_each_pair's_order": {"agree": 1, "disagree": 0}}, "HSE06 against r²SCAN": {"on_each_member's_sign": {"agree": 2, "disagree": 0}, "on_each_pair's_order": {"agree": 1, "disagree": 0}, "mean_difference": 0.0, "mean_absolute_difference_as_percent_of_the_mean_size": 0.0, "mean_absolute_difference_in_changes_between_members_as_percent_of_their_mean_size": 1.3}, "PBEsol against r²SCAN": {"on_each_member's_sign": {"agree": 2, "disagree": 0}, "on_each_pair's_order": {"agree": 1, "disagree": 0}, "mean_difference": -0.01, "mean_absolute_difference_as_percent_of_the_mean_size": 0.0, "mean_absolute_difference_in_changes_between_members_as_percent_of_their_mean_size": 6.6}}}, {"quantity": "shift from the substrate's own line, of a surface atom that the species has changed, in eV", "methods_and_checks": ["Plane-wave PAW DFT in VASP 6.6.1, as the difference of total energies with and without a core hole, corrected on a surface for the hole's periodic images. Each functional takes the same structure, which r²SCAN+rVV10 in our DFT code relaxed, mostly from a learned potential's proposal. Each element's binding energies are tied to one measured line, so the functionals' agreement on their size shows little, and it's their changes between members that test them. The runs have a frozen core, and on our test molecules r²SCAN's 2p shifts of Al, Si, P and S were on average 6 to 7% larger than all-electron PySCF's, by up to 0.6 eV, and some metals' were off by as large a share or more. A small shift whose initial- and final-state parts nearly cancel can be off by a larger one. A member with unlike atoms of an element gives the sort that its note names. Unless the quantity names an element, that atom can be of another element from one member to the next, as the one that binds comes first. Outside metals each face has its own zero, its vacuum level, so a change of binding energy between faces includes that of their potentials, and spectra wouldn't show it as it stands. Members can differ in their site and coverage, and their own records have the known errors."], "members": [{"member": "SiMe3Cl", "note": "3d5/2 of surface Zr bonded to 6 O, and to Cl of the species; its sort is unchecked against measurements", "r²SCAN": -0.19, "HSE06": -0.2, "PBEsol": -0.17}, {"member": "SiCl4", "note": "3d5/2 of surface Zr bonded to 6 O, and to Cl of the species; its own record has a doubt; its sort is unchecked against measurements", "r²SCAN": 0.18, "HSE06": 0.2, "PBEsol": 0.16}], "agreement": {"margin": 0.1, "all methods": {"on_each_member's_sign": {"agree": 2, "disagree": 0}, "on_each_pair's_order": {"agree": 1, "disagree": 0}}, "HSE06 against r²SCAN": {"on_each_member's_sign": {"agree": 2, "disagree": 0}, "on_each_pair's_order": {"agree": 1, "disagree": 0}, "mean_difference": 0.005, "mean_absolute_difference_as_percent_of_the_mean_size": 8.1, "mean_absolute_difference_in_changes_between_members_as_percent_of_their_mean_size": 8.1}, "PBEsol against r²SCAN": {"on_each_member's_sign": {"agree": 2, "disagree": 0}, "on_each_pair's_order": {"agree": 1, "disagree": 0}, "mean_difference": 0.0, "mean_absolute_difference_as_percent_of_the_mean_size": 10.8, "mean_absolute_difference_in_changes_between_members_as_percent_of_their_mean_size": 10.8}}}]}